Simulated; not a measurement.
{"formula": "Cu12Sb4S13", "space_group": "I-43m", "property": "the elastic constants, and the bulk, shear and Young's moduli", "method": {"name": "small strains, starting from the crystal as relaxed in r²SCAN+D3", "program": "our DFT code", "run_in": "r²SCAN+D3", "as_run": ["Our DFT code strained the relaxed crystal, in r²SCAN+D3."], "in_general": "The cell is strained slightly along each independent direction, its atoms are relaxed, and the elastic constants are read from the stresses, in the ground state's own method and magnetic order. The moduli are Hill's means for a dense polycrystal at 0 K. They say how a perfect crystal gives at first, and nothing of when it yields or breaks. Our DFT code, VASP or ABINIT gives the forces and stresses, and our own scripts fit the constants to them. Outside our DFT code they also relax the atoms, and they correct VASP's stress for its cutoff.", "caveats": ["The ground state's runs didn't search the filling of the open d or f shell, so a state of lower energy, perhaps with a gap, may have been missed."]}, "notes": ["Our DFT code strained the relaxed crystal, in r²SCAN+D3."], "caution": "Some of these results are doubtful; see the notes after them.", "structure": {"cell": {"a": 10.228}, "sites": [["Cu", "12d", 0.25, 0.5, 0], ["Cu", "12e", 0.2219, 0, 0], ["Sb", "8c", 0.2269, 0.2269, 0.2269], ["S", "2a", 0, 0, 0], ["S", "24g", 0.1166, 0.1166, 0.6351]], "relaxed_in": "r²SCAN+D3", "starting_structure": "a measured one from the Crystallography Open Database"}, "values": {"bulk_modulus_in_GPa": null, "shear_modulus_in_GPa": null, "Young's_modulus_in_GPa": null}, "notes_on_the_results": {"notes": ["Stiffness: a strain of about 2% moves atoms by up to 0.47 Å, too far for the stresses to be taken as linear in it, so there are no reliable elastic constants. The crystal is very soft along that motion, or unstable. Atoms of the site Cu2 move furthest, one of them roughly along [10−1], under the strain ε₃ = −2%, ε₆ = +3%.", "A linear fit to the stresses all the same gives, in GPa, C₁₁ = 85.9, C₁₂ = 57.1, C₄₄ = 13.3 (atoms relaxed under strains of about 2%). Hill's mean of those gives a bulk modulus of 66.7 GPa and a shear modulus of 13.7 GPa. These numbers may be far off, and don't count as results."]}, "run_times": {"this_calculation": ["Our DFT code, r²SCAN+D3 relaxation in a fixed cell for the elastic constants, 3 runs (29 atoms, 8×8×8 k-mesh, spin-polarised): from 4.3 min (3 steps) to 82 min (9 steps) on 16 vCPUs, summing to 2.4 h."]}}